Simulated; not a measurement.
{"formula": "Sc4CoPt3", "space_group": "Pmmm", "property": "magnetic moments under pressure", "method": {"name": "r²SCAN, from cells of slightly less and more volume with the shape and atoms relaxed, at 0 K", "program": "dft", "known_error": "In our tests of r²SCAN on three strongly magnetic metals, the net moment's fall with pressure was within 12% of the measured one in two of them, but three times too small in YFe₂, and in 29 crystals whose d ln m/d ln V was 1 or more, another meta-GGA found no magnetic order in half, and typically differed by a factor of two in the rest."}, "notes": ["The values leave out spin–orbit coupling.", "The remaining notes are on the crystal's structure and ground state.", "r²SCAN puts the magnetic metals Cr, Fe and Co too low in energy beside many of their compounds, so one that has been made can seem unstable, most of all where that element is among its competing phases.", "r²SCAN can give a metal moments that are too large, or that the real one lacks, and can choose the wrong order."], "caution": "Some of these results are doubtful; see the notes after them.", "values": {"log_moment_slope_with_log_volume": 0.93, "hydrostatic_bulk_modulus_GPa": 138}, "structure": {"cell": {"a": 3.316, "b": 4.565, "c": 9.122}, "sites": [["Sc", "1a", 0, 0, 0], ["Sc", "1c", 0, 0, 0.5], ["Sc", "2r", 0, 0.5, 0.2436], ["Co", "1f", 0.5, 0.5, 0], ["Pt", "1h", 0.5, 0.5, 0.5], ["Pt", "2s", 0.5, 0, 0.2494]], "relaxed_in": "r²SCAN", "starting_structure": "a calculated one from the Alexandria database"}, "ground_state": {"method": "r²SCAN", "program": "dft", "energy_above_hull_meV_per_atom": 8, "magnetic_order": "antiferromagnetic"}, "notes_on_the_results": {"notes": ["With 2% less and more volume (steps of 0.02 in ln V), and the shape and atoms relaxed, in the same magnetic order, the pressure changes by +2.88 and −2.64 GPa, which is a bulk modulus of 138 GPa. Each 1% of volume changes a by 0.32%, b by 0.33% and c by 0.34%.", "The integral of the spin density's size, which is 0.35 μB per atom, changes by −1.89% when squeezed and by +1.82% when stretched, so d ln m/d ln V is 0.93.", "Its elastic constants didn't settle whether the structure is mechanically stable, and these results are for it with its symmetry kept."]}, "run_times": {"this_property": ["r²SCAN relaxation in a fixed cell, 6 runs (16 atoms, 308 k-points, spin-polarised): from 40 s (1 step) to 70 s (3 steps) on 16 vCPUs (AMD EPYC), summing to 5.2 min."]}}